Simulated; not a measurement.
{"formula": "Li3Sr3La5O12", "space_group": "Pm", "property": "orbital make-up of the electronic states", "method": {"name": "r²SCAN, with Löwdin's projections of the states", "program": "our DFT code", "known_error": "In our tests on 61 crystals, our DFT code and VASP agreed within 0.05 eV on a centre and 1 point on a share nine times in ten, but another choice of orbitals often changes a share by 10 to 60% of itself, and typically moves a centre by 0.1 eV, or by 0.3 for an early metal's d and 0.7 for a metal's p."}, "notes": ["Our DFT code projects the states on free atoms' orbitals, made orthogonal by Löwdin's method, and our own script averages over energy, so counts and shares are approximate.", "A shell's centre is the mean energy of the middle 80% of its filled states, over all its element's atoms, and its marks are the means around their 10% and 90% points. Its count includes its share of the bonds, so a formally empty shell has one too.", "What a shell has below the lowest energy that is counted, as in the 2s bands of N, O and F, is left out, so its count can be short.", "Energies are from the valence-band top, and states are counted down to −12 eV. A shell may have gaps between its marks, so its centre is a mean and needn't be a level. Weight in a distant band can pull a mark far out, and the centre too.", "The shares of the highest filled and the lowest empty state are means over any states that are degenerate with them. Those within 0.3 eV can differ, since a flatter band nearby can outweigh that state.", "The rest of the states lies in shells that aren't named, such as most elements' outer s, or in no orbital, as between the atoms. Most metals' empty p shells aren't projected on, so their neighbours' counts and shares take in part of that weight.", "The empty d shell of Sr is projected on for the shares, and not for the counts.", "The d shells of Sr and La are wide enough to take in part of the neighbours' states, so their weight in the filled states can be too high.", "The f shell of La is empty in the free atom, so its count is mixed in from other states, and its weight in the filled states depends much on the projection.", "r²SCAN puts the empty f levels of La too low, so their share of the lowest empty states can be too high.", "The remaining notes are on the crystal's structure and ground state.", "The gap in r²SCAN is typically 20 to 30% too narrow, by our tests."], "values": {"filled_shells": {"La 5d": {"electrons_per_atom": 1.2, "centre_eV": -1.92, "lower_mark_eV": -2.7, "upper_mark_eV": -0.9}, "La 4f": {"electrons_per_atom": 0.2, "centre_eV": -1.08, "lower_mark_eV": -2.1, "upper_mark_eV": -0.4}, "O 2p": {"electrons_per_atom": 5.0, "centre_eV": -1.31, "lower_mark_eV": -2.4, "upper_mark_eV": -0.4}}, "shares_within_0.3_eV_of_the_valence_band_top_percent": {"O 2p": 90, "La 5d": 2, "La 4f": 2, "Sr 4d": 2, "the rest": 5}, "shares_within_0.3_eV_of_the_conduction_band_bottom_percent": {"La 5d": 56, "Sr 4d": 19, "La 4f": 10, "O 2p": 8, "the rest": 7}, "shares_of_the_highest_filled_state_percent": {"O 2p": 90, "La 4f": 2, "La 5d": 1, "the rest": 6}, "shares_of_the_lowest_empty_state_percent": {"La 5d": 56, "Sr 4d": 23, "La 4f": 8, "O 2p": 7, "the rest": 7}}, "structure": {"cell": {"a": 6.885, "b": 3.571, "c": 13.528, "beta": 90.25}, "sites": [["Li", "1a", 0, 0, 0], ["Li", "1a", 0.493, 0, 0.2325], ["Li", "1b", 0.7472, 0.5, 0.5042], ["Sr", "1a", 0.0434, 0, 0.598], ["Sr", "1a", 0.5226, 0, 0.6489], ["Sr", "1b", 0.2064, 0.5, 0.1496], ["La", "1a", 0.3601, 0, 0.8963], ["La", "1a", 0.8732, 0, 0.3279], ["La", "1b", 0.3629, 0.5, 0.4091], ["La", "1b", 0.7031, 0.5, 0.0797], ["La", "1b", 0.8705, 0.5, 0.822], ["O", "1a", 0.0836, 0, 0.7824], ["O", "1a", 0.246, 0, 0.2981], ["O", "1a", 0.4459, 0, 0.0907], ["O", "1a", 0.6131, 0, 0.4573], ["O", "1a", 0.7473, 0, 0.9439], ["O", "1a", 0.9262, 0, 0.1419], ["O", "1b", 0.1218, 0.5, 0.9701], ["O", "1b", 0.3097, 0.5, 0.5758], ["O", "1b", 0.5013, 0.5, 0.8088], ["O", "1b", 0.6271, 0.5, 0.2585], ["O", "1b", 0.7991, 0.5, 0.6434], ["O", "1b", 0.9842, 0.5, 0.4282]], "relaxed_in": "r²SCAN", "starting_structure": "a calculated one from the Alexandria database"}, "ground_state": {"method": "r²SCAN", "program": "our DFT code", "energy_above_hull_meV_per_atom": 25, "magnetic_order": "none"}, "run_times": {"this_property": ["Our DFT code, r²SCAN single point with density of states, 2 runs (23 atoms, 84 k-points, 512-point k-mesh for the density of states): 1.9 to 2.3 min each on 16 vCPUs.", "Of these, the runs added for the analysis of the shells (methods run: r²SCAN) used 37 vCPU-minutes.", "Of these, the runs added for the analysis of the band edges (methods run: r²SCAN) used 30 vCPU-minutes.", "A calculation may also rest on runs that weren't added for it."]}}